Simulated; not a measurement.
{"formula": "CsK2BO3", "space_group": "Pmmn", "property": "relaxed structure and formation energy", "method": {"name": "r²SCAN", "program": "dft", "known_error": "On oxides and halides in our tests, it missed measured formation enthalpies by 0.07 eV per atom and volumes by 1% on average. Its competing phases and elements may have used any of our builds. Put on one zero, their energies agreed within 0.13 meV per atom in nine of ten, but about one magnetic run in fifty ended in another state."}, "notes": ["A learned potential took the relaxation's first steps, and DFT finished it. No distortion of lower symmetry was looked for, except any that an order of spins or orbitals brings, so the crystal may be unstable against one.", "The hull is built from a list of measured and predicted phases of these elements, in the same method. Most of those were relaxed by a learned potential and then loosely by DFT, which in a few left the potential's cell as it was.", "A label such as O1 counts that element's sites, in the structure's order.", "The formation energy is relative to bcc Cs, bcc K, α-rhombohedral B and O₂ molecules.", "Our list of phases has no other structure of this formula, so none was compared.", "The gap in r²SCAN is typically 20 to 30% too narrow, by our tests."], "structure": {"origin_choice": 2, "cell": {"a": 6.128, "b": 6.764, "c": 6.175}, "sites": [["Cs", "2a", 0.25, 0.25, 0.0913], ["K", "4e", 0.25, 0.5198, 0.6276], ["B", "2b", 0.25, 0.75, 0.1955], ["O", "2b", 0.25, 0.75, 0.9713], ["O", "4f", 0.5541, 0.25, 0.6883]], "relaxed_in": "r²SCAN", "before_relaxation": {"source": "a calculated one, made by putting other elements into a structure from the Materials Project or the Crystallography Open Database and relaxing it with the learned potential PET-OMat", "space_group": "Pmmn", "origin_choice": 2, "cell": {"a": 6.193, "b": 6.914, "c": 6.274}, "sites": [["Cs", "2a", 0.25, 0.25, 0.0857], ["K", "4e", 0.25, 0.5204, 0.6286], ["B", "2b", 0.25, 0.75, 0.1954], ["O", "2b", 0.25, 0.75, 0.9726], ["O", "4f", 0.5546, 0.25, 0.6886]]}}, "values": {"formation_energy_eV_per_atom": -2.088, "energy_above_hull_meV_per_atom": 0, "cohesive_energy_eV_per_atom": 4.53, "band_gap_eV": 3.52, "gap_is_direct": false, "least_direct_gap_eV": 3.64, "density_g_per_cm3": 3.5, "volume_Å3_per_atom": 18.28, "magnetic_order": "none", "dimensions_of_bonding": 3, "is_polar": false, "nearest_neighbours_Å": {"B–O": 1.38, "K–O": 2.63, "Cs–O": 3.09}, "neighbours": {"Cs": "6 O (2 at 3.09, 2 at 3.11 and 2 at 3.46 Å) and 2 K at 3.39 Å [4 more O at 3.84 Å]", "K": "5 O (3 at 2.63 and 2 at 2.77 Å)", "B": "3 O (1 at 1.38 and 2 at 1.40 Å)", "O1": "1 B at 1.38 Å, 2 K at 2.63 Å and 4 Cs (2 at 3.09 and 2 at 3.46 Å)", "O2": "1 B at 1.40 Å, 4 K (2 at 2.63 and 2 at 2.77 Å) and 1 Cs at 3.11 Å"}, "shortest_distances_of_other_pairs_Å": {"K–B": 3.09, "K–K": 3.11, "Cs–B": 3.44}, "lowest_mixture_of_other_formulas": [{"formula": "K3BO3", "space_group": "P2_1/c", "share_of_atoms": 0.667, "formation_energy_eV_per_atom": -2.101, "structure_is_by_analogy": true}, {"formula": "Cs3BO3", "space_group": "Cmcm", "share_of_atoms": 0.333, "formation_energy_eV_per_atom": -2.049, "structure_is_from": "our own calculations"}], "energy_above_that_mixture_meV_per_atom": -5}, "notes_on_the_results": {"notes": ["The relaxed crystal is itself among the listed phases, one from OQMD.", "No moments survive from a start with parallel spins.", "The band gap is indirect, from the zone-boundary point k = (0, 0, 0.5) to Γ. The least direct gap lies at Γ. Here k is in the reciprocal axes of the conventional cell."]}, "run_times": {"relaxation_and_ground_state": ["The learned potential PET-MAD, first guess at the structure, which DFT may not use (14 atoms): 18 s on 4 vCPUs (AMD EPYC).", "r²SCAN single point, 2 runs (14 atoms): 10 s (36 k-points, spin-polarised) and 21 s (150 k-points) on 4 vCPUs.", "r²SCAN relaxation (14 atoms, 36 k-points, 6 steps): 10 s on 4 vCPUs (AMD EPYC).", "r²SCAN single point with band energies (14 atoms, 36 k-points, bands at 72 k-points): 5 s on 16 vCPUs (Intel Xeon).", "r²SCAN single point with band energies, 2 runs (14 atoms, 36 k-points): 5 s (bands at 7 k-points) and 13 s (bands at 15 k-points) on 4 vCPUs.", "Together these used 6.5 vCPU-minutes."]}}